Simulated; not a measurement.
{"film": "amorphous In–Ga–Zn oxide (In:Ga:Zn = 1:2:1)", "defect": "one added H", "series": "Added H atoms in amorphous In–Ga–Zn oxide (In:Ga:Zn = 1:2:1), from site to site", "method": "Plane-wave PAW DFT in our DFT code, at the one k-point (¼, ¼, ¼) and at the film's own fixed lattice. r²SCAN found the structures, with the middle of a smooth cutoff at 330 eV in the searches and then at 540 eV. HSE06, DD-PBE0 and HISS are single points at those structures, at 510 eV. DD-PBE0 has 1/ε∞ = 0.287 of exact exchange, by the film's calculated ε∞, and HISS is a double range-separated hybrid. An even number of electrons was relaxed without spin, and then tested for a lower magnetic state in r²SCAN, but in the hybrids only at saddles with a narrow gap. \"HSE06, relaxed\" is no single point, but has each structure converged again in HSE06. At each charge DFT relaxed starting structures about the site, and for a full shell that stayed there a learned potential proposed more. The lowest form at the site was taken, which needn't be the lowest in the cell. Where hops were searched, it then settled, step by step, into any lower minimum that it reaches with its electrons kept, either over less than 0.2 eV or, if that minimum is no hop away, by a way no higher than its lowest hop. Values are for the settled form unless they say otherwise. H was searched throughout one sphere, of radius 3.5 Å about an O, so its forms lie at different places. At +1 it's a hydroxyl. At −1 it was searched as H⁻ on metal, and separately as a hydroxyl beside two electrons that metals trap within 4.2 Å of the H, and a level takes the lower of those in each method unless it says otherwise. That second search mostly began by drawing two metals together as the O between them made way. It had no learned potential, hops or settling, so how fast its form arises is unknown, and charge 0 wasn't started from it. A hop moves an O or H by over 1.5 Å to another site, or changes what an H is bonded to. It keeps any trapped electrons at every minimum and saddle on its way, and in r²SCAN has a barrier back of at least 0.15 eV. Its barrier is r²SCAN's highest saddle over the start, with no zero-point energy or correction for images. Where it has several, those within 0.1 eV of that one were tested too, and some lower ones, as where its prefactor is large. Its rate adds the waiting time over any of them that lengthens the wait by a quarter or more in some method. An untested one may still be the slowest. A rate is along that one way, and counts no time in any minimum but the start. A hop's end may fall further. A single hop may be undone, so these aren't the activation energies of diffusion. Climbing-image nudged elastic bands (NEBs) ran towards the likeliest neighbouring minima. A saddle was sought at each hump, and any that converged was relaxed down both sides, until saddles, or NEBs with no hump, joined the two ends, or a few rounds had run. The lowest hops found are given, with each sort of end in turn. Rates are from harmonic transition-state theory with quantum modes and no thermal expansion, times Skodje and Truhlar's tunnelling factor for a parabolic barrier. A prefactor is one saddle's rate divided by exp(−barrier/kT), so it includes the zero-point energy, which the barrier leaves out. Every method's rate has r²SCAN's prefactor, in which any other mode within 15 cm⁻¹ of zero counts as 15. The modes are the whole cell's, at the lower cutoff. Structures and charges are r²SCAN's. In, Ga and Zn count as bonded to O within 2.65, 2.35 and 2.5 Å, and to H within 2.45, 2.2 and 2.25. A bond to O is broken or made if it passes that by 0.15 Å on both sides. Coordinates are in Å from the O, the vacant site, the H or the middle of two H.", "film's_making": "The film is modelled by 8 cubic, periodic and stoichiometric cells of 171 atoms, with no surface and no hydrogen of their own. A learned potential cooled each from a melt, at 10 K/ps from 1,900 to 700 K, at no pressure. r²SCAN relaxed the cells to zero pressure, though a cube keeps a shear stress of about 1 GPa, and aged them: it put a vacancy (neutral, and +2) or a proton at each O, or a hydride beside each metal atom, relaxed, undid that and relaxed again, and kept any form that was over 0.04 eV lower with no O–O or metal–metal bond. A wider search can still find lower ones. A sputtered or ALD film isn't made so, and its structure may differ.", "known_errors": "At 34 sites r²SCAN's search was repeated with twice the effort and another seed. Of their 50 lowest barriers, 37 stayed within 0.05 eV. The rest moved by a median of 24%, and three several-fold, mostly as the defect began in another form. At the full cutoff and with opposite finite differences, 12 hops' r²SCAN prefactors moved by 0.08 of a decade (root mean square; 20%), but the harmonic approximation itself wasn't tested. Converged again in cells eight times as large, in r²SCAN at the lower cutoff, 61 barriers moved by 0.10 eV (root mean square; 12% of their mean), and most where the defect rearranges the film widely. Nine more had saddles whose filled level lay over r²SCAN's conduction edge or within 0.3 eV of it, and at least four of those ionised. Even with their electrons kept at the defect, the nine fell by 25% on average (17% in HSE06 at those structures), and two by over 75%. At the same structures, 31 r²SCAN barriers differed in VASP by 0.05 eV (root mean square; 6%). Against the RPA at the same structures, 36 barriers of defects with H were on average 12% lower in r²SCAN, and 7 to 8% in HSE06 and DD-PBE0, while HISS's scattered by 12%. For 24 of bare vacancies, the root mean square difference was 5% in HSE06 and DD-PBE0, 10% in r²SCAN and 14% in HISS. ", "lab_check": "We found no measurement of single hops in a film, or of H⁻'s, so only H⁺'s long-range diffusion was tested. For H⁺ in crystalline In₂O₃, HSE06's diffusivity at 450 °C was 6 times the measured one, within our bar of 30 times, but its activation energy was 44% (0.21 eV) too high, which misses our bar of 25%. In amorphous InGaZnO₄, HSE06's diffusivity (a geometric mean of eight cells) was off from four measured ones by a factor of 12 (from the logarithms' root mean square), within the bar of 30, being about 12 times too low at 100 °C and 19 times too high at 400. Its activation energy was 54% (0.44 eV) over the slope through those four, which misses the bar of 25%, and the other methods' were 46 to 68% over. The search was widened after the first comparison, in which HSE06 had a factor of 14 and 61%. The four are from one study, by way of a later paper's figure, of films rich in H whose ratio we took to be 1:1:1, and don't lie on one line: deuterium's slope up to 200 °C is 0.89 eV, and H's from 300 °C is 1.29. In crystalline ZnO, where we set no bar as measured slopes disagree, HSE06's diffusivity at 300 °C was about 85 times two measured ones, which traps may lower. Models of films' anneals and transistors' drift that were built on like calculations have missed their tests against measurements.", "cell": {"atoms": "In18 Ga36 Zn18 O99", "side_Å": 13.03, "film's_density_g/cm³": 5.66}, "site": "cell 5, site 163, an O that was chosen at random, apart from its cell's others, but its defect then led to a lower form of the cell, in which it needn't be a typical one", "charges": [{"charge": "+1", "start": {"hydrogen_is": "a hydroxyl", "hydrogen": [{"nearest_O_Å": 0.97, "next_O_Å": 2.19, "between_those_O_Å": 3.09, "nearest_O's_metals": "Ga at 1.93 Å (5 O), Ga at 1.94 Å (4 O)", "Bader_charge_e": 0.61}]}, "search": "15 relaxations at neighbouring places, 29 NEBs and 40 saddles, after pooling with another search in this cell", "hops": [{"hop": "the proton moves to another O", "saddles_on_the_way": 2, "H_moves_Å": [2.73], "film's_change": {"furthest_move": "Zn by 0.90 Å", "move_over_0.5_Å": "2 Zn and 4 O", "bonds_broken": "3 Zn–O", "bonds_made": "4 Zn–O"}, "saddle": {"its_unstable_mode_moves_most": "H", "hydrogen": [{"nearest_O_Å": 1.124, "next_O_Å": 1.4, "between_those_O_Å": 2.5, "nearest_O's_metals": "Ga at 1.98 Å (4 O), Zn at 2.07 Å (4 O), In at 2.18 Å (6 O)", "Bader_charge_e": 0.64}], "atoms_within_3.5_Å_of_the_moving_H_xyz": "H 0.00 0.00 0.00; O 0.32 -0.31 1.03; O -0.06 0.59 -1.27; In 0.66 1.72 1.74; Zn 1.75 -1.74 0.58; Ga 1.23 1.94 -1.57; Ga -0.89 0.01 -2.83; O 1.87 2.37 0.13; Ga 0.36 -0.89 2.93; O -1.43 2.29 1.60; O 2.84 -1.43 -1.03", "imaginary_wavenumber_cm⁻¹": 486}, "end": {"hydrogen_is": "a hydroxyl", "hydrogen": [{"nearest_O_Å": 0.996, "next_O_Å": 1.78, "between_those_O_Å": 2.77, "nearest_O's_metals": "Ga at 1.88 Å (4 O), In at 2.11 Å (5 O)", "Bader_charge_e": 0.63}]}, "end_over_the_start_eV": {"r²SCAN": 0.49, "HSE06": 0.48, "DD-PBE0": 0.48, "HISS": 0.49, "HSE06, relaxed": 0.48}, "barrier_eV": {"r²SCAN": 0.81, "HSE06": 0.85, "DD-PBE0": 0.86, "HISS": 0.91, "HSE06, relaxed": 0.85}, "barrier's_range_across_methods": {"eV": 0.1, "percent_of_their_mean": 12}, "zero-point_change_eV": -0.13, "rates": {"100 °C": {"prefactor_THz": 1400.0, "log10_of_the_rate_per_second": {"r²SCAN": 4.2, "HSE06": 3.7, "DD-PBE0": 3.5, "HISS": 2.8, "HSE06, relaxed": 3.7}, "range_in_decades": 1.3, "H's_rate_over_D's": 3.4}, "250 °C": {"prefactor_THz": 490.0, "log10_of_the_rate_per_second": {"r²SCAN": 6.9, "HSE06": 6.5, "DD-PBE0": 6.4, "HISS": 5.9, "HSE06, relaxed": 6.5}, "range_in_decades": 1.0, "H's_rate_over_D's": 2.5}, "400 °C": {"prefactor_THz": 280.0, "log10_of_the_rate_per_second": {"r²SCAN": 8.4, "HSE06": 8.1, "DD-PBE0": 8.0, "HISS": 7.6, "HSE06, relaxed": 8.1}, "range_in_decades": 0.7, "H's_rate_over_D's": 2.1}}}, {"hop": "the proton moves to another O", "saddles_on_the_way": 4, "at_the_highest": "H turns on its O", "H_moves_Å": [3.17], "film's_change": {"furthest_move": "In by 0.93 Å", "move_over_0.5_Å": "1 In, 1 Zn, 4 O and 1 Ga", "bonds_broken": "1 In–O, 1 Ga–O and 2 Zn–O", "bonds_made": "1 In–O, 1 Ga–O and 3 Zn–O"}, "saddle": {"its_unstable_mode_moves_most": "H", "hydrogen": [{"nearest_O_Å": 0.966, "next_O_Å": 2.19, "between_those_O_Å": 2.77, "nearest_O's_metals": "Zn at 2.05 Å (5 O), In at 2.20 Å (6 O), Zn at 2.25 Å (5 O)", "Bader_charge_e": 0.59}], "atoms_within_3.5_Å_of_the_moving_H_xyz": "H 0.00 0.00 0.00; O 0.05 -0.81 -0.52; O 1.44 0.22 1.64; Zn -0.46 -1.50 1.56; Zn 1.12 -0.05 -2.10; O -2.38 1.24 -0.76; O -1.87 -0.12 2.12; O -0.40 2.78 0.68; Ga -1.07 2.47 -1.06; O 0.43 2.03 -2.03; Ga 2.52 -1.15 1.19; In 0.40 -2.93 -1.00; O 2.80 0.81 -1.50; In -1.75 1.92 2.05; In 1.60 2.29 1.87; O 1.53 -2.70 1.35; O -1.02 -3.22 0.68; O 1.82 -1.97 -2.18", "imaginary_wavenumber_cm⁻¹": 596}, "end": {"hydrogen_is": "a hydroxyl", "hydrogen": [{"nearest_O_Å": 1.013, "next_O_Å": 1.56, "between_those_O_Å": 2.54, "nearest_O's_metals": "Zn at 2.09 Å (4 O), Zn at 2.14 Å (5 O), In at 2.20 Å (6 O)", "Bader_charge_e": 0.61}]}, "end_over_the_start_eV": {"r²SCAN": 0.7, "HSE06": 0.71, "DD-PBE0": 0.73, "HISS": 0.79, "HSE06, relaxed": 0.71}, "barrier_eV": {"r²SCAN": 1.04, "HSE06": 1.1, "DD-PBE0": 1.1, "HISS": 1.15, "HSE06, relaxed": 1.1}, "barrier's_range_across_methods": {"eV": 0.11, "percent_of_their_mean": 10}, "zero-point_change_eV": -0.08, "rates": {"100 °C": {"prefactor_THz": 3200.0, "log10_of_the_rate_per_second": {"r²SCAN": 1.5, "HSE06": 0.7, "DD-PBE0": 0.7, "HISS": 0.0, "HSE06, relaxed": 0.6}, "range_in_decades": 1.4, "H's_rate_over_D's": 1.7}, "250 °C": {"prefactor_THz": 2400.0, "log10_of_the_rate_per_second": {"r²SCAN": 5.4, "HSE06": 4.8, "DD-PBE0": 4.8, "HISS": 4.3, "HSE06, relaxed": 4.8}, "range_in_decades": 1.0, "H's_rate_over_D's": 1.5}, "400 °C": {"prefactor_THz": 2100.0, "log10_of_the_rate_per_second": {"r²SCAN": 7.5, "HSE06": 7.1, "DD-PBE0": 7.1, "HISS": 6.7, "HSE06, relaxed": 7.1}, "range_in_decades": 0.8, "H's_rate_over_D's": 1.5}}, "notes": ["Its prefactor is unusually large, as the modes are much softer at the saddle. The harmonic rate may be too high, or another of its saddles may limit it."]}, {"hop": "the proton moves to another O", "saddles_on_the_way": 2, "H_moves_Å": [3.01], "film's_change": {"furthest_move": "Zn by 0.79 Å", "move_over_0.5_Å": "1 Zn and 2 O", "bonds_broken": "1 Zn–O", "bonds_made": "3 Zn–O"}, "saddle": {"its_unstable_mode_moves_most": "H", "hydrogen": [{"nearest_O_Å": 1.182, "next_O_Å": 1.3, "between_those_O_Å": 2.34, "nearest_O's_metals": "Ga at 1.87 Å (4 O), Ga at 1.97 Å (4 O), Zn at 2.20 Å (5 O)", "Bader_charge_e": 0.6}], "atoms_within_3.5_Å_of_the_moving_H_xyz": "H 0.00 0.00 0.00; O 0.59 0.94 -0.41; O 0.21 -1.21 0.44; Ga 1.86 -0.30 0.44; Ga -0.45 -2.23 -0.96; Zn 0.00 0.38 -2.46; O -1.47 -0.91 -1.88; Ga 0.36 2.61 0.38; O -1.05 2.36 1.52; O 1.43 -0.90 -2.63; O 2.42 0.03 2.14; O 3.28 -0.65 -0.60; Ga -2.75 1.73 1.10", "imaginary_wavenumber_cm⁻¹": 1066}, "end": {"hydrogen_is": "a hydroxyl", "hydrogen": [{"nearest_O_Å": 0.976, "next_O_Å": 2.19, "between_those_O_Å": 2.67, "nearest_O's_metals": "Ga at 1.93 Å (4 O), Ga at 2.00 Å (4 O), Zn at 2.35 Å (5 O)", "Bader_charge_e": 0.6}]}, "end_over_the_start_eV": {"r²SCAN": 0.75, "HSE06": 0.73, "DD-PBE0": 0.71, "HISS": 0.68, "HSE06, relaxed": 0.71}, "barrier_eV": {"r²SCAN": 1.05, "HSE06": 1.02, "DD-PBE0": 1.01, "HISS": 1.02, "HSE06, relaxed": 1.02}, "barrier's_range_across_methods": {"eV": 0.04, "percent_of_their_mean": 4}, "zero-point_change_eV": -0.07, "rates": {"100 °C": {"prefactor_THz": 150.0, "log10_of_the_rate_per_second": {"r²SCAN": 0.0, "HSE06": 0.4, "DD-PBE0": 0.5, "HISS": 0.3, "HSE06, relaxed": 0.4}, "range_in_decades": 0.5, "H's_rate_over_D's": 4.8}, "250 °C": {"prefactor_THz": 50.0, "log10_of_the_rate_per_second": {"r²SCAN": 3.6, "HSE06": 3.9, "DD-PBE0": 4.0, "HISS": 3.8, "HSE06, relaxed": 3.9}, "range_in_decades": 0.3, "H's_rate_over_D's": 3.0}, "400 °C": {"prefactor_THz": 29.0, "log10_of_the_rate_per_second": {"r²SCAN": 5.6, "HSE06": 5.8, "DD-PBE0": 5.9, "HISS": 5.8, "HSE06, relaxed": 5.8}, "range_in_decades": 0.3, "H's_rate_over_D's": 2.4}}}]}, {"charge": "−1", "start": {"hydrogen_is": "H on metal", "hydrogen": [{"nearest_O_Å": 2.406, "its_metals": "Zn at 1.64 Å (3 O), Ga at 1.86 Å (4 O)", "Bader_charge_e": -0.47}]}, "search": "22 relaxations at neighbouring places, 17 NEBs and 21 saddles", "ionising": "It can give electrons to the conduction band, as it becomes a hydroxyl. In r²SCAN the lowest such way found has its top 1.35 eV over the start. That is only an upper bound, and has no rate, since the band lies well over its true edge at this k-point.", "hops": [{"hop": "H moves among the metals", "saddles_on_the_way": 1, "at_the_highest": "a rearrangement on the way", "H_moves_Å": [2.87], "film's_change": {"furthest_move": "O by 0.93 Å", "move_over_0.5_Å": "1 O", "bonds_broken": "1 Zn–O", "bonds_made": "1 Zn–O"}, "saddle": {"its_unstable_mode_moves_most": "H", "hydrogen": [{"nearest_O_Å": 2.553, "its_metals": "Zn at 1.72 Å (4 O)", "Bader_charge_e": -0.5}], "atoms_within_3.5_Å_of_the_moving_H_xyz": "H 0.00 0.00 0.00; Zn 1.67 0.39 0.15; Ga -1.79 -0.52 1.28; Ga 0.52 -2.36 0.22; O -0.55 -1.82 1.71; O -2.53 -0.75 -0.39; O 0.00 -2.13 -1.66; O 1.37 2.06 -1.09; O 2.20 -1.62 0.12; Ga -1.61 -1.18 -1.87; O 1.66 1.23 1.90; O -1.11 0.40 -2.60; Ga 0.38 1.50 -2.55; O -1.67 1.00 2.29", "imaginary_wavenumber_cm⁻¹": 85}, "end": {"hydrogen_is": "H on metal", "hydrogen": [{"nearest_O_Å": 2.707, "its_metals": "In at 1.78 Å (4 O)", "Bader_charge_e": -0.41}]}, "end_over_the_start_eV": {"r²SCAN": 0.14, "HSE06": 0.1, "DD-PBE0": 0.08, "HISS": -0.01, "HSE06, relaxed": 0.1}, "barrier_eV": {"r²SCAN": 0.57, "HSE06": 0.57, "DD-PBE0": 0.58, "HISS": 0.63, "HSE06, relaxed": 0.57}, "barrier's_range_across_methods": {"eV": 0.06, "percent_of_their_mean": 11}, "zero-point_change_eV": -0.04, "rates": {"100 °C": {"prefactor_THz": 47.0, "log10_of_the_rate_per_second": {"r²SCAN": 6.0, "HSE06": 6.0, "DD-PBE0": 5.9, "HISS": 5.2, "HSE06, relaxed": 6.0}, "range_in_decades": 0.9, "H's_rate_over_D's": 1.3}, "250 °C": {"prefactor_THz": 38.0, "log10_of_the_rate_per_second": {"r²SCAN": 8.1, "HSE06": 8.1, "DD-PBE0": 8.0, "HISS": 7.5, "HSE06, relaxed": 8.1}, "range_in_decades": 0.6, "H's_rate_over_D's": 1.2}, "400 °C": {"prefactor_THz": 34.0, "log10_of_the_rate_per_second": {"r²SCAN": 9.3, "HSE06": 9.3, "DD-PBE0": 9.2, "HISS": 8.8, "HSE06, relaxed": 9.3}, "range_in_decades": 0.5, "H's_rate_over_D's": 1.1}}}, {"hop": "from H on metal to a hydroxyl", "saddles_on_the_way": 2, "H_moves_Å": [2.27], "film's_change": {"furthest_move": "O by 1.21 Å", "move_over_0.5_Å": "2 O, 2 Zn, 1 Ga and 1 In", "bonds_broken": "2 Ga–O and 2 Zn–O", "bonds_made": "2 Zn–O"}, "saddle": {"its_unstable_mode_moves_most": "H", "hydrogen": [{"nearest_O_Å": 1.423, "next_O_Å": 2.78, "between_those_O_Å": 3.2, "nearest_O's_metals": "Ga at 1.79 Å (4 O), In at 2.07 Å (6 O)", "its_metals": "Ga at 1.69 Å (3 O)", "Bader_charge_e": 0.0}], "atoms_within_3.5_Å_of_the_moving_H_xyz": "H 0.00 0.00 0.00; O -1.15 -0.16 0.83; Ga 0.71 -1.01 -1.15; Ga -2.49 0.89 0.27; O 0.17 -2.71 -0.59; O -0.13 -0.54 -2.88; O 1.09 2.69 0.58; Zn 1.85 2.14 -1.07; In -1.09 -0.61 2.84; O 0.75 -1.83 2.53; O 2.47 -1.48 -1.50; O -2.91 0.60 -1.49; Zn 0.88 -3.10 1.14; O 0.33 1.00 3.25; Ga 1.41 2.12 2.31; Ga -1.87 0.21 -2.92", "imaginary_wavenumber_cm⁻¹": 1108}, "end": {"hydrogen_is": "a hydroxyl", "hydrogen": [{"nearest_O_Å": 0.973, "next_O_Å": 2.37, "between_those_O_Å": 3.34, "nearest_O's_metals": "Ga at 1.86 Å (4 O), In at 2.17 Å (6 O)", "Bader_charge_e": 0.59}], "trapped_electrons": {"of_the_highest_filled_level": "Ga with 3 O has 23% (and gains 0.75 e), Zn with 3 O has 20% (and gains 0.41 e)", "closest_of_those_metals": "Ga–Zn at 2.62 Å, against 3.31 in the perfect film"}}, "end_over_the_start_eV": {"r²SCAN": 0.29, "HSE06": 0.23, "DD-PBE0": 0.25, "HISS": 0.34, "HSE06, relaxed": 0.21}, "barrier_eV": {"r²SCAN": 1.12, "HSE06": 1.16, "DD-PBE0": 1.19, "HISS": 1.23, "HSE06, relaxed": 1.14}, "barrier's_range_across_methods": {"eV": 0.11, "percent_of_their_mean": 9}, "zero-point_change_eV": -0.04, "rates": {"100 °C": {"prefactor_THz": 330.0, "log10_of_the_rate_per_second": {"r²SCAN": -0.6, "HSE06": -1.1, "DD-PBE0": -1.5, "HISS": -2.1, "HSE06, relaxed": -0.9}, "range_in_decades": 1.5, "H's_rate_over_D's": 3.1}, "250 °C": {"prefactor_THz": 170.0, "log10_of_the_rate_per_second": {"r²SCAN": 3.4, "HSE06": 3.1, "DD-PBE0": 2.8, "HISS": 2.4, "HSE06, relaxed": 3.3}, "range_in_decades": 1.1, "H's_rate_over_D's": 2.0}, "400 °C": {"prefactor_THz": 130.0, "log10_of_the_rate_per_second": {"r²SCAN": 5.7, "HSE06": 5.4, "DD-PBE0": 5.2, "HISS": 4.9, "HSE06, relaxed": 5.6}, "range_in_decades": 0.8, "H's_rate_over_D's": 1.7}}}]}], "note_on_the_runs": "A run of rough relaxations has up to four, with the time of all and the steps of the longest.", "run_times": ["rough r²SCAN relaxations of a search, in our DFT code, 26 runs (172 atoms): 58 to 697 s each on 8 vCPUs (AMD EPYC).", "rough r²SCAN bands, with their saddles and descents, in our DFT code, 123 runs (172 atoms): 142 to 4,968 s each on 8 vCPUs (AMD EPYC, Intel Xeon).", "a rough r²SCAN saddle and its descents, in our DFT code, 3 runs (172 atoms): 470 to 619 s each on 4 vCPUs (AMD EPYC 9755).", "r²SCAN saddle search and single point, in our DFT code, 6 runs (172 atoms): 206 to 517 s each on 8 vCPUs (AMD EPYC, AMD EPYC 9755, Intel Xeon).", "single points in HSE06, DD-PBE0, HISS, with the search for lower states, in our DFT code, 4 runs (172 atoms): 41 to 43 s each on one H100.", "HSE06 saddle search and single point, in our DFT code, 2 runs (172 atoms): 33 to 37 s each on one H100.", "r²SCAN relaxation and single point, in our DFT code, 5 runs (172 atoms): 160 to 372 s each on 8 vCPUs (AMD EPYC, Intel Xeon).", "HSE06 relaxation and single point, in our DFT code, 2 runs (172 atoms): 408 to 497 s each on 16 vCPUs (AMD EPYC).", "the whole cell's rough r²SCAN force constants, by finite differences, in our DFT code, 6 runs (172 atoms): 177 to 221 s each on one H100.", "HSE06 relaxation and single point, in our DFT code, 2 runs (172 atoms): 30 to 31 s each on one H100.", "single points in HSE06, DD-PBE0, HISS, with the search for lower states, in our DFT code, 4 runs (172 atoms): 670 to 1,031 s each on 16 vCPUs (AMD EPYC, Intel Xeon).", "HSE06 saddle search and single point, in our DFT code, 2 runs (172 atoms): 593 to 784 s each on 16 vCPUs (AMD EPYC).", "rough r²SCAN relaxations of a search, in our DFT code (172 atoms): 508 s on 4 vCPUs (Intel Xeon).", "single points in HSE06, DD-PBE0, HISS, with the search for lower states, in our DFT code, 2 runs (172 atoms): 46 to 48 s each on one H200.", "HSE06 saddle search and single point, in our DFT code (172 atoms): 25 s on one H200.", "HSE06 relaxation and single point, in our DFT code (172 atoms): 23 s on one H200.", "the whole cell's rough r²SCAN force constants, by finite differences, in our DFT code, 2 runs (172 atoms): 179 to 185 s each on one H200.", "single points in r²SCAN, HSE06, DD-PBE0, HISS, with the search for lower states, in our DFT code, 2 runs (172 atoms): 43 to 51 s each on one H100."]}